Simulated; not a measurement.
{"formula": "Cs2RbIrO4", "space_group": "I-4m2", "property": "refractive index and optical absorption", "method": {"name": "r²SCAN by independent particles, moved to HSE06's gap, without excitons, local fields, phonons or spin–orbit coupling", "program": "dft", "known_error": "We have no test on magnets, and in our tests on 54 other crystals with direct gaps over 1.2 eV, it missed the refractive index measured below the gap by 3% on average."}, "notes": ["Spin–orbit coupling, which is left out, may change the gap and this spectrum.", "The onsets share the error of HSE06's gap. In our one test on a magnet of a 4d or 5d metal HSE06's gap was about 2 eV wider than the measured one, and in 44 magnetic insulators of 3d metals it missed by 0.7 eV on average.", "The remaining notes are on the crystal's structure and ground state.", "The magnetic orders were compared without spin–orbit coupling, which is strong on Ir, and can change which is lowest.", "r²SCAN can choose the wrong magnetic order, or give one to a crystal that really has none."], "caution": "Some of these results are doubtful; see the notes after them.", "values": {"refractive_index_at_long_wavelengths": 2.01, "electronic_permittivity": 4.04, "refractive_index_at_589_nm": 2.12, "refractive_index_at_589_nm_by_polarisation": {"across c": 2.28, "along c": 1.74}, "birefringence_at_long_wavelengths": 0.406, "birefringence_at_589_nm": 0.55, "abbe_number": null, "onset_of_direct_absorption_at_1_per_μm_eV": 1.91, "onset_above_band_gap_eV": 0.15, "onset_of_direct_absorption_at_10_per_μm_eV": 2.75, "direct_absorption_at_589_nm_per_μm": 1.5, "efficiency_of_an_ideal_solar_cell_0.5_μm_thick_by_direct_absorption_percent": 14.6}, "structure": {"cell": {"a": 6.779, "c": 7.638}, "sites": [["Cs", "2a", 0, 0, 0], ["Cs", "2c", 0, 0.5, 0.25], ["Rb", "2b", 0, 0, 0.5], ["Ir", "2d", 0, 0.5, 0.75], ["O", "8h", 0.3067, 0.8067, 0.25]], "relaxed_in": "r²SCAN", "starting_structure": "a calculated one from the Alexandria database"}, "ground_state": {"method": "r²SCAN", "program": "dft", "energy_above_hull_meV_per_atom": 12, "magnetic_order": "antiferromagnetic"}, "notes_on_the_results": {"notes": ["Every transition is moved up by 1.20 eV, which makes the least direct gap 1.79 eV, as in HSE06. The band gap in HSE06 is 1.75 eV, and without phonons nothing is absorbed between the two.", "The transition across r²SCAN's least direct gap is forbidden or nearly so: its Kane energy 2|p|²/m is under 0.01 eV. The first transition at that point whose mean Kane energy is 1 eV or more lies 2.45 eV higher.", "Some polarisation reaches 1 per μm at 1.86 eV, and each has done so by 2.41 eV. But they don't all reach it at once until 2.72 eV. By axis, it is first reached at 1.92 eV across c and 1.88 eV along c.", "Up to 9 eV, the mean ε₂, smoothed by 0.1 eV, has peaks of 0.27 at 2.0 eV, 0.50 at 2.8 eV, 10 at 4.0 eV and 5.5 at 5.1 eV.", "Light of 589 nm lies above the direct gap, so the index there is the real part of a complex one, which we haven't tested and which can change fast with the wavelength. The mean index rises by 0.0610 from 656 to 486 nm, for an Abbe number of 18.3, which doesn't count, since the crystal absorbs at or near those wavelengths.", "Sunlight (AM1.5G) offers 21.0 mA/cm² above the band gap of 1.75 eV, of which a film 500 nm thick on a mirror, with no reflection at its front, absorbs 11.0. With only the radiative loss of a perfect absorber with that gap, a film's efficiency would be 14.6%. That is as uncertain as the absorption near the edge.", "The shift exceeds the gap that it corrects, so the strength of the absorption near the edge is uncertain. Where that absorption is strong, the index is uncertain too, even at long wavelengths. In a magnet one shift for all transitions is crude, and those within an ion's own shell, which colour many such crystals, are missing. If p, d or f levels of Ir form a band edge, spin–orbit coupling mixes them, which can brighten a weak or forbidden transition, though not one that parity forbids, and can shrink the spread between polarisations.", "The order of its spins splits polarisations that the given structure makes alike, so the spread of the onsets is unsure, and the birefringence may owe something to that order.", "HSE06 can hold up moments and open a false gap in a compound of a 4d or 5d metal that is really a metal, as many ruthenates and molybdates are.", "The remaining notes are on the crystal's structure and ground state.", "Without a U, the gap in r²SCAN of a compound with moments on an open d shell can be several times too narrow."]}, "run_times": {"this_property": ["HSE06 single point with band energies (16 atoms, 18 k-points, bands at 4 k-points, spin-polarised): 61 s on 16 vCPUs (Intel Xeon).", "r²SCAN single point with independent-particle optics (16 atoms, 108 k-points, 145 bands, k·p interpolation between the k-points, spin-polarised): 93 s on 16 vCPUs (Intel Xeon).", "r²SCAN single point with independent-particle optics (16 atoms, 108 k-points, 1 k-point for the optics, 34 empty bands, spin-polarised): 34 s on 16 vCPUs (AMD EPYC).", "Together these used 50 vCPU-minutes."]}}